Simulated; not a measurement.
{"formula": "Sr2(PO4)I", "space_group": "P2_1/c", "property": "Bader charges", "method": {"name": "r²SCAN, with Bader's analysis of the density", "program": "our DFT code", "known_error": "In our tests on over 100 crystals, our DFT code's and VASP's mean charges of an element differed by 0.01 e in the median, and by about 0.3 e at most, in perchlorates, where our DFT code's match a calculation with all the electrons."}, "notes": ["A Bader charge is not an oxidation state: in a salt it's usually smaller, and in an alloy it also counts how the atoms share the space.", "Our own script averages the atoms' charges, and gives any maximum of the density on a bond between two like atoms of a non-metal or metalloid to those atoms.", "The values leave out spin–orbit coupling.", "The remaining notes are on the crystal's structure and ground state.", "The gap in r²SCAN is typically 20 to 30% too narrow, by our tests.", "With spin–orbit coupling a gap in r²SCAN is usually too narrow, so it needn't be nearer the real one than the gap without."], "caution": "The crystal's structure or ground state is in some doubt; see the notes after the results.", "structure": {"cell": {"a": 9.157, "b": 8.93, "c": 8.436, "beta": 112.09}, "sites": [["Sr", "4e", 0.1475, 0.1954, 0.0381], ["Sr", "4e", 0.2463, 0.6718, 0.9495], ["P", "4e", 0.0415, 0.5531, 0.2417], ["O", "4e", 0.0684, 0.1121, 0.7113], ["O", "4e", 0.1039, 0.5824, 0.4365], ["O", "4e", 0.1238, 0.6656, 0.1646], ["O", "4e", 0.139, 0.0825, 0.3346], ["I", "4e", 0.4912, 0.0998, 0.743]], "relaxed_in": "r²SCAN", "starting_structure": "a calculated one from the Materials Project"}, "values": {"mean_charges_e": {"Sr": 1.66, "P": 3.86, "O": -1.59, "I": -0.8}, "mean_basin_volumes_Å3": {"Sr": 18.4, "P": 2.8, "O": 15.9, "I": 56.7}}, "ground_state": {"method": "r²SCAN", "program": "our DFT code", "energy_above_hull_meV_per_atom": 0, "magnetic_order": "none"}, "notes_on_the_results": {"notes": ["The remaining notes are on the crystal's structure and ground state.", "The ground state's band edges weren't searched for again with spin–orbit coupling, so its gap with that may be too wide."]}, "run_times": {"this_property": ["Our DFT code, r²SCAN single point with Bader charges (32 atoms, 72 k-points): 25 s on 16 vCPUs (AMD EPYC)."]}}